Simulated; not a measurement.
{"property": "capture of carriers at a defect's level", "host": "monoclinic HfO₂", "formula": "HfO2", "space_group": "P2_1/c", "defect": "an interstitial Ru", "symbol": "Ru_i", "level": "(+3/+2)", "series": ["Capture at the levels of Ru_i in monoclinic HfO₂", "Capture at the (+3/+2) level of Ru_i in monoclinic HfO₂, alone and with a neighbouring defect", "Capture at the (+3/+2) level of interstitials in monoclinic HfO₂", "Capture at the (+3/+2) level of interstitial Ru, in several hosts"], "method": "Every value is calculated by DFT, and not measured, in our plane-wave PAW DFT code. Each is under its method's name: the screened hybrid HSE06; DD-r²SCAN, which is r²SCAN with a share of 1/ε∞ = 0.22 of unscreened exact exchange; the middle-range hybrid HISS; or plain r²SCAN, whose gap is too narrow. The cell has 144 sites, on r²SCAN's lattice, with one mean-value k-point and smooth cutoffs centred on 510 eV (HSE06 and HISS) and 540 eV (DD-r²SCAN and r²SCAN). Each charge's start came from a search of many sites, shapes and spins in r²SCAN and HSE06. HSE06 relaxed those starts. To find two states that a downhill path joins, one charge's structure is then given the other charge and relaxed. Each method relaxed both states at those spins, and followed each along the line through the minima, with closed shells kept unpolarised. Lower electronic states were searched for at both minima's structures, and not at the other points. The points take a looser SCF tolerance than the default, which moved a test's energy by under 0.2 meV. Where the carrier leaves its orbital on the defect, the difference of the two curves is extended as a straight line. Levels have Kumagai and Oba's correction (Phys. Rev. B 89, 195205), and count from that method's own band edges. The ions beyond the cell are added, as a second vibration that a point charge displaces, to the relaxation energies, Huang–Rhys factors, light, barriers and cross-sections. Cross-sections follow Alkauskas, Yan and Van de Walle (Phys. Rev. B 90, 075202), on each method's anharmonic curves. All take HSE06's electron–phonon coupling with the bands within 26 meV of the edge, uncorrected for the cell's charge, and a point charge's Sommerfeld factor at HSE06's harmonic mean mass. That analysis is by our own code. There is no spin–orbit coupling, dispersion term, vibrational entropy or narrowing of the gap by vibrations.", "lab_check": {"result": "This kind missed most of the marks that were set before it was compared with measurements. Only its levels passed. The figures are HSE06's, mostly for Si, Ge and GaN, and no gate oxide or silicon nitride was checked.", "levels": "Passed in HSE06 and DD-r²SCAN, and missed in the other two. 55 of 57 were found, and missed by 0.13 eV on average (10% of the gap), and by up to 0.67. DD-r²SCAN's missed by 0.13, HISS's by 0.18 and r²SCAN's by 0.28. Differences within a host missed by 0.14 eV, which is 90% of their mean size, though those over 0.2 eV had the right sign in 93% of pairs. The only three in oxides (Ga₂O₃ and ZnO) were all about 0.4 eV too shallow (34 to 71% of their depth). HSE06's gaps of GaN and AlN are 8% too narrow, and the other hybrids' 5 to 16% too wide. Oxides' gaps may be further off.", "relaxation_energies": "Missed. 20 were too large by 0.17 eV on average (53% of the measured mean), as an offset and not a factor, and the other hybrids' were larger still. In GaN about 0.07 eV of that comes from how the measured ones are defined. Changes within a host were good to 28%, and those over 0.1 eV had the right sign in 96% of pairs. Ten phonon energies were 37% too low, largely as they leave out the ions beyond the cell.", "light": "Missed. All 16 energies were too low, by 0.45 eV on average (17%; DD-r²SCAN's missed by 12% and HISS's by 11%) and by up to 1.3 in ZnO, though changes over 0.2 eV within a host all had the right sign. Ten widths in GaN were within 11% on average, but their order was unreliable.", "cross_sections": "Missed badly. 30 of 44 got a value. The 16 that release under three times their relaxation energy were off by a median factor of 10, and by up to 10⁵. The other 14 were off by a median factor of about 6,000, and by up to 10¹⁰ or more, nearly all too low, as were all 7 at attractive centres.", "barriers": "Missed. The cross-sections' own had a value for only 11, which missed by 0.02 eV on average, or as much as their size. Of the 16 classical barriers on the curves, 8 were under 0.1 eV, and the rest were 0.12 to 2.3 eV. So a high barrier or a small cross-section here doesn't show that the real capture is slow."}, "known_error": "A random sample, of 69 levels of 25 defects, was repeated in HSE06 in a cell about twice as large, at one k-point. In gaps over 2 eV the levels moved by 0.3% of the gap on average, the relaxation energies by 1.5% of their mean and the barriers by 5% of theirs. In narrower gaps those were 1.3%, 7% and 27%, the last mostly in a few cases. Cross-sections typically moved under twofold, but at worst by over 10⁵ (in Ge). By the later, fuller set of those repeats, about one in nine distances between the minima, and one in seven Huang–Rhys factors, moved by 10% or more. Searching 26 crossings in all coordinates changed their barriers by about 20% of their mean, and lowered 5 by over 0.1 eV. In a small cell, VASP's HSE06 repeated 172 sums of the two relaxation energies to 0.3% of their mean in the wider gaps, and to 0.5% in the narrower. In one more it ended in another electronic state, and was 55% higher. A barrier that rests on an extended curve is rough. Searching 47 defects again, with three times the random moves, found a state that was over 0.1 eV lower at 5 of their 154 stable charges (3%), all in oxides.", "definitions": "Q is the mass-weighted distance along the straight line from the higher charge's minimum (x = 0) to the lower's (x = 1). A charge's relaxation energy is its energy at the other's structure above its own minimum. Its phonon energy is from the cell's curvature along Q about that minimum, and its Huang–Rhys factor counts the phonons in its relaxation. A barrier on the curves is the least classical energy at which the two states meet, with the carrier at its band's edge. Tunnelling or a crossing off the line can make a real activation energy far lower, and a repulsive centre's field adds to it. Marcus's is (released − λ)²/4λ, for the mean relaxation energy λ, where the two are within twofold. A capture is inverted if it releases more than the final charge's relaxation energy. Light's energies are vertical ones, between the level and that band's edge. They're given where they lie in the gap and both charges keep the carrier on the defect, and don't show that it glows. A width is at half height, for a Gaussian. It takes one vibration along the line for all those in the cell, and so is narrower than they would give wherever soft and stiff ones both take part. A cross-section is for direct capture by many phonons alone, into one final structure, and is the coefficient over √(3kT/m), with the density-of-states mass. It leaves out capture through excited or hydrogen-like states, other vibrations, Auger capture and light, so a real one can be far larger. The carrier is taken to be in its band, though many oxides trap holes by themselves. A host's atom between the sites, with an empty site beside it, has sometimes just swung aside by about 1 Å, with its bonds whole. A small v is a vacancy.", "notes_with_values_in_HSE06_unless_they_name_another_method": ["In this host HSE06 traps a hole with no defect, about 0.11 eV from its band's edge. So a defect binds one only by as much as its level is deeper than that.", "Some of these results are doubtful; see the notes after them."], "band_gap_eV": {"HSE06": 5.72, "DD-r²SCAN": 6.58, "HISS": 6.58, "r²SCAN": 4.59}, "level_above_valence_band_eV": {"HSE06": 1.82, "DD-r²SCAN": 2.12, "HISS": 2.26, "r²SCAN": 1.13}, "distance_between_the_minima_u½Å": {"HSE06": 4.06, "DD-r²SCAN": 4.02, "HISS": 4.06, "r²SCAN": 3.88}, "longest_move_of_an_atom_Å": {"HSE06": 0.48, "DD-r²SCAN": 0.47, "HISS": 0.48, "r²SCAN": 0.45}, "part_of_each_relaxation_energy_from_ions_beyond_the_cell_eV": 0.28, "states": [{"charge": 3, "net_spin_μB": 1, "structure_in_HSE06": "One Ru lies between the sites, with 6 O at 1.97 to 2.18 Å and 2 Hf at 2.58 Å.", "relaxation_energy_eV": {"HSE06": 1.42, "DD-r²SCAN": 1.32, "HISS": 1.52, "r²SCAN": 1.17}, "phonon_energy_meV": {"HSE06": 31, "DD-r²SCAN": 31, "HISS": 32, "r²SCAN": 29}, "Huang_Rhys_factor": {"HSE06": 40.0, "DD-r²SCAN": 37.0, "HISS": 41.0, "r²SCAN": 34.0}}, {"charge": 2, "net_spin_μB": 2, "structure_in_HSE06": "One Ru lies between the sites, with 4 O at 1.99 to 2.00 Å and 2 Hf at 2.57 Å.", "relaxation_energy_eV": {"HSE06": 2.22, "DD-r²SCAN": 2.27, "HISS": 2.39, "r²SCAN": 1.99}, "phonon_energy_meV": {"HSE06": 37, "DD-r²SCAN": 38, "HISS": 39, "r²SCAN": 37}, "Huang_Rhys_factor": {"HSE06": 55.0, "DD-r²SCAN": 56.0, "HISS": 58.0, "r²SCAN": 50.0}}], "electron_capture": {"reaction": "Ru_i(+3) + e⁻ → Ru_i(+2)", "centre": "attractive", "energy_released_eV": {"HSE06": 3.9, "DD-r²SCAN": 4.46, "HISS": 4.32, "r²SCAN": 3.46}, "barrier_rests_on_an_extended_curve_in": "HSE06, DD-r²SCAN, HISS and r²SCAN", "Marcus's_barrier_eV": {"HSE06": 0.59, "DD-r²SCAN": 1.0, "HISS": 0.72, "r²SCAN": 0.55}, "emitted_light_eV": {"HSE06": 1.68, "DD-r²SCAN": 2.19, "HISS": 1.93, "r²SCAN": 1.46}, "its_width_at_0_K_eV": {"HSE06": 0.66, "DD-r²SCAN": 0.68, "HISS": 0.7, "r²SCAN": 0.63}, "absorbed_light_that_frees_the_carrier_eV": {"HSE06": 5.32, "DD-r²SCAN": 5.78, "HISS": 5.83}, "doubts_on_the_cross_section": "The coupling along the line is very weak, as it is where symmetry forbids it, so other vibrations, or a band just past the edge, may carry the capture. An attractive centre often captures much faster through its hydrogen-like states.", "direct_multiphonon_cross_section_at_300_K_cm²": {"HSE06": 2.8e-22, "DD-r²SCAN": "under 1e-24", "HISS": 5.8e-23, "r²SCAN": 3.3e-21}, "in_HSE06": {"coupling_eV_per_u½Å": 0.0001, "coupling_taken_at": "Ru_i(+2)", "Sommerfeld_factor_at_300_K": 31.0, "coefficient_at_300_K_cm³_per_s": 2.6e-15, "cross_section_cm²": {"150 K": 5.4e-23, "450 K": 1.4e-21}, "its_activation_energy_near_300_K_eV": 0.09}}, "hole_capture": {"reaction": "Ru_i(+2) + h⁺ → Ru_i(+3)", "centre": "repulsive", "energy_released_eV": {"HSE06": 1.82, "DD-r²SCAN": 2.12, "HISS": 2.26, "r²SCAN": 1.13}, "barrier_on_the_curves_eV": {"HSE06": 0.07, "r²SCAN": 0.0}, "Marcus's_barrier_eV": {"HSE06": 0.0, "DD-r²SCAN": 0.01, "HISS": 0.01, "r²SCAN": 0.03}, "emitted_light_eV": {"HSE06": 0.4, "DD-r²SCAN": 0.8, "HISS": 0.74}, "its_width_at_0_K_eV": {"DD-r²SCAN": 0.44, "HISS": 0.46}, "absorbed_light_that_frees_the_carrier_eV": {"HSE06": 4.04, "DD-r²SCAN": 4.39, "HISS": 4.64, "r²SCAN": 3.12}, "doubts_on_the_cross_section": "With the coupling at Ru_i(+2) instead, HSE06 gives 2.2e-24 cm². A point charge overstates the repulsion of so heavy or weakly screened a carrier.", "direct_multiphonon_cross_section_at_300_K_cm²": {"HSE06": 9.8e-21, "DD-r²SCAN": 1.3e-22, "HISS": 3.7e-22, "r²SCAN": 4.9e-20}, "its_range_among_the_hybrids_in_decades": 1.9, "in_HSE06": {"coupling_eV_per_u½Å": 0.01, "coupling_taken_at": "Ru_i(+3)", "Sommerfeld_factor_at_300_K": 6.9e-06, "coefficient_at_300_K_cm³_per_s": 6.5e-14, "cross_section_cm²": {"150 K": 2.2e-22, "450 K": 6.4e-20}, "its_activation_energy_near_300_K_eV": 0.13}}, "agreement_between_methods": {"the_level_lies": {"in the gap's lower half": "HSE06, DD-r²SCAN, HISS and r²SCAN"}, "the_lower_barrier_on_the_curves_is": {"the hole's": "HSE06, DD-r²SCAN, HISS and r²SCAN"}, "the_electron's_capture_is": {"inverted": "HSE06, DD-r²SCAN, HISS and r²SCAN"}, "the_hole's_capture_is": {"inverted": "HSE06, DD-r²SCAN and HISS", "not inverted": "r²SCAN"}, "range_of_λ_among_the_hybrids_as_percent_of_its_mean": 9}, "atoms_in_HSE06": {"orbital_that_takes_the_carrier": "By Löwdin's projections at x = 0.5 and one k-point, which can make like atoms differ, it has 63% on Ru1 (mostly d), 10% on O5 (mostly p) and 10% on O6 (mostly p), and 1% on the half of the atoms that is furthest from the defect.", "bonds_and_near_distances_that_change_most_Å_from_+3_to_+2": ["O5–Hf3 2.717 → 2.185", "Hf4–O6 2.716 → 2.185", "O5–Ru1 2.176 → 2.641", "O6–Ru1 2.177 → 2.641", "O7–Hf5 2.151 → 2.059", "O8–Hf6 2.151 → 2.059"], "columns": "atom | place at x = 0, in Å from the defect's middle | move to x = 1, in Å | moments at x = 0 and 1, in μB | Bader charges likewise", "nearest_atoms": ["Ru1 | 0.00 0.00 0.00 | 0.00 0.00 0.00 | 0.77 1.58 | 1.41 1.05", "O1 | -0.02 0.84 -1.78 | 0.06 0.04 0.00 | 0.06 0.06 | -1.27 -1.30", "O2 | 0.02 -0.84 1.78 | -0.06 -0.04 0.00 | 0.06 0.06 | -1.27 -1.30", "O3 | -0.55 1.72 0.87 | 0.04 0.01 -0.01 | 0.03 0.04 | -1.27 -1.29", "O4 | 0.55 -1.72 -0.87 | -0.04 -0.01 0.01 | 0.03 0.04 | -1.27 -1.29", "O5 | 1.92 1.03 -0.01 | 0.40 0.22 -0.13 | 0.00 0.06 | -1.32 -1.40", "O6 | -1.92 -1.03 0.01 | -0.40 -0.22 0.13 | 0.00 0.06 | -1.32 -1.40", "Hf1 | 1.90 -0.27 -1.73 | 0.01 0.04 0.04 | 0.00 0.01 | 2.70 2.69", "Hf2 | -1.90 0.26 1.73 | -0.01 -0.04 -0.04 | 0.00 0.01 | 2.70 2.68", "Hf3 | 3.96 2.43 -1.13 | -0.04 -0.04 0.04 | 0.00 0.01 | 2.76 2.77", "Hf4 | -3.96 -2.43 1.13 | 0.04 0.04 -0.04 | 0.00 0.01 | 2.76 2.77", "O7 | 4.49 1.72 0.75 | 0.12 0.01 0.05 | 0.00 0.00 | -1.37 -1.36", "O8 | -4.49 -1.72 -0.75 | -0.12 -0.01 -0.05 | 0.00 0.00 | -1.37 -1.36", "Hf5 | 6.33 2.78 1.08 | 0.02 0.02 0.01 | 0.00 0.00 | 2.79 2.78", "Hf6 | -6.34 -2.78 -1.08 | -0.02 -0.02 -0.01 | 0.00 0.00 | 2.79 2.78"]}, "curves_in_HSE06": {"columns": "x | Q in u½Å | the cell's energy in eV above its own minimum, of Ru_i(+3) | of Ru_i(+2). Brackets mark a point that the curve leaves out, as one charge's electrons are changing their state there or before it, and a dash one that wasn't obtained.", "points": ["-0.87 | -3.52 | 2.671 | –", "-0.69 | -2.82 | 1.463 | –", "-0.50 | -2.03 | 0.648 | (4.095)", "-0.30 | -1.23 | 0.209 | 3.218", "0.00 | 0.00 | 0.000 | 1.936", "0.25 | 1.01 | 0.101 | 1.126", "0.50 | 2.03 | 0.359 | 0.533", "0.75 | 3.04 | 0.719 | 0.147", "1.00 | 4.06 | 1.138 | 0.000", "1.25 | 5.08 | 1.757 | 0.201", "1.42 | 5.77 | 2.424 | 0.646", "1.59 | 6.46 | (3.384) | 1.454", "1.75 | 7.09 | – | 2.662"]}, "host_crystal": {"primitive_cell_Å": ["5.1136 0.0000 -0.0068", "0.0000 5.1816 0.0000", "-0.8647 0.0000 5.2237"], "supercell_matrix": [[-1, 2, -1], [1, 2, 1], [2, -1, -1]], "nearest_image_Å": 12.4, "means_over_directions_in_r²SCAN": {"optical_permittivity": 4.55, "static_permittivity": 17.6, "mean_longitudinal_optical_phonon_meV": 83}, "masses_of_one_band_and_valley_in_HSE06": {"electron": {"density_of_states": 1.6, "harmonic_mean": 1.3}, "hole": {"density_of_states": 3.1, "harmonic_mean": 2.7}}}, "notes_on_the_results": {"notes_with_values_in_HSE06_unless_they_name_another_method": ["At the other charge's structure Ru_i(+3) has a lower electronic state than the one whose values are given: by 0.31 eV in HSE06 (net spin 3 μB), 0.36 eV in DD-r²SCAN (net spin 3 μB), 0.36 eV in HISS (net spin 3 μB) and 0.23 eV in r²SCAN (net spin 3 μB).", "In the search for starts Ru_i(+2) had another spin within 0.1 eV, so its spin is undecided.", "At the other charge's structure Ru_i(+2) has a lower electronic state than the one whose values are given: by 1.17 eV in HSE06 (net spin 0 μB), 1.04 eV in DD-r²SCAN (net spin 0 μB), 1.20 eV in HISS (net spin 0 μB) and 0.98 eV in r²SCAN (net spin 0 μB)."]}, "run_times": ["HSE06 relaxation and search for lower electronic states in our DFT code, 3 runs (145 atoms): 44 to 58 s each on one H200.", "HSE06 in our DFT code: both charges' relaxations, the points of both curves, and the searches for lower electronic states (145 atoms): 412 s on one H200.", "HSE06 relaxation of the perfect supercell, and band edges in the primitive cell, in our DFT code (144 atoms): 19 s on one H200.", "HSE06 electron–phonon couplings with the band edges in our DFT code (145 atoms): 210 s on one H200.", "DD-r²SCAN in our DFT code: both charges' relaxations, the points of both curves, and the searches for lower electronic states (145 atoms): 545 s on one H200.", "DD-r²SCAN relaxation of the perfect supercell, and band edges in the primitive cell, in our DFT code (144 atoms): 17 s on one H200.", "HISS in our DFT code: both charges' relaxations, the points of both curves, and the searches for lower electronic states (145 atoms): 520 s on one H200.", "HISS relaxation of the perfect supercell, and band edges in the primitive cell, in our DFT code (144 atoms): 49 s on one H200.", "r²SCAN in our DFT code: both charges' relaxations, the points of both curves, and the searches for lower electronic states (145 atoms): 2,804 s on 32 vCPUs (Intel Xeon).", "r²SCAN relaxation of the perfect supercell, and band edges in the primitive cell, in our DFT code (144 atoms): 20 s on 32 vCPUs (AMD EPYC)."]}